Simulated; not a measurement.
{"film": "amorphous In–Ga oxide (In:Ga = 3:1)", "defect": "one added H", "method": "Plane-wave PAW DFT in VASP 6.6.1, with the potentials In_d, Ga_d_GW, Zn, O and H, at 450 eV, in a periodic amorphous cell of about 72 metal atoms, made self-consistent at the one k-point (¼, ¼, ¼). Each run begins with a rough one in PBEsol, which in a charged cell gives a BRMIX warning, as it starts from neutral atoms. Every run is a single point at a structure that r²SCAN relaxed in our DFT code, in a cell that a learned potential had quenched. A defect's structure is a minimum from a search about one site. It needn't be the lowest there, nor its charge the stable one. The cell has one defect for about 100 O, and a uniform background cancels any charge. Its O are matched to the perfect film's by the least movement, which also names any vacant site, and a distance from the defect is from the nearest of that site and its H. r²SCAN and LAK are meta-GGAs, and HSE06 is a screened hybrid. A shift is a core electron's binding energy, as XPS sees it, less its element's mean in the perfect cell. An initial-state shift has no hole, and is that of the depth of r²SCAN's 1s level, for the metals too. A shift with the hole comes from the cost in total energy of taking an electron from one atom's O 1s, In 3d, Ga 2p or Zn 2p shell and out of the cell, while the valence electrons relax, without spin, and the atoms and the other core electrons are held. That cost less the 1s level's depth is set against its mean over eight O, or two atoms of that metal, drawn at random from the perfect cell, and the difference is added to the initial-state shift. A defect's cell is aligned with the perfect one on the levels of the half of the atoms that lie furthest from the defect. The atoms described are any hydroxyl's O, the nearest metal to any H on metal and, where electrons are trapped, the nearby metal or pair of metals whose spheres gain most s electrons in r²SCAN. Beside an H, those must also match the metals that hold the electrons in our DFT code. If that leaves no O or no metal, the most changed one is added, which is that within 4 Å whose 1s level the defect moves most, up or down. In, Ga and Zn count as bonded to O within 2.65, 2.35 and 2.5 Å, and to H within 2.45, 2.2 and 2.25, and H to O within 1.3.", "film's_making": "The film is modelled by 8 cubic, periodic and stoichiometric cells of 180 atoms, with no surface and no hydrogen of their own. A learned potential cooled each from a melt, at 10 K/ps from 1,900 to 700 K, at no pressure. r²SCAN relaxed the cells to zero pressure, though a cube keeps a shear stress of about 1 GPa, and aged them: it put a vacancy (neutral, and +2) or a proton at each O, or a hydride beside each metal atom, relaxed, undid that and relaxed again, and kept any form that was over 0.04 eV lower with no O–O or metal–metal bond. A wider search can still find lower ones. A sputtered or ALD film isn't made so, and its structure may differ.", "known_errors": "An initial-state shift can have the wrong sign beside a defect: in our first 450 or so defects, r²SCAN's hole added 0.4 to 1.0 eV at a hydroxyl, and took 0.3 to 1.0 eV from a metal with trapped electrons, 0.2 ± 0.1 from a hydride's metal and 0.1 ± 0.2 from an O beside a vacancy. Beside a charged defect that was alone, with no free carriers, the shifts would be roughly 0.2 eV higher for each positive charge and lower for each negative one, which can be 100% of them, and that isn't added. The few drawn atoms leave the zero of the shifts with a hole unsure by about 0.04 eV, or 8% of a shift of 0.5 eV. In five defects' cells, a cutoff of 600 eV or four k-points moved r²SCAN's shifts by at most 0.01 eV, or 2% of their mean size. Between gases, such shifts were within about 5% of those of PySCF with all electrons, though each metal had only two or three gases. No larger cell was tried, and no second code has repeated a film.", "lab_check": "Against hydroxyls' measured O 1s shifts in eight crystalline hydroxides and oxyhydroxides, r²SCAN's were 14% (0.16 eV) off on average, mostly too small, which passes our bar of 25%. LAK's and HSE06's were 12% off. In amorphous InGaZnO₄, ZnGa₂O₄ and ZnAl₂O₄, seven separations of O 1s from a metal's line, less the same in that metal's own oxide, were 92% (0.23 eV) off in r²SCAN, which misses that bar, though the sources themselves scatter by 0.1 to 0.3 eV. The shifts of metal–metal bonds in GaSe and InSe had the right sign and were 33% too small, but are too few for a test. No shift at a vacancy or a hydride was checked.", "series": "XPS shifts: added H atoms in amorphous In–Ga oxide (In:Ga = 3:1)", "cell": {"name": "cell 5, site 89", "atoms_with_no_defect": "In54 Ga18 O108", "side_Å": 13.21, "film's_density_g/cm³": 6.51}, "charge": "+1", "hydrogen_is": "a hydroxyl", "atoms_within_4_Å_of_the_defect_or_described_below,_by_their_numbers_in_this_cell,_xyz_in_Å": "H 180: 0.00 0.00 0.00; O 154: -0.91 0.31 0.35; O 85: 1.35 -0.38 -0.50; In 42: 0.15 -2.01 -1.33; In 2: 0.06 1.71 1.71; O 139: -1.21 -0.53 -2.37; O 138: -0.37 -2.00 1.86; O 89: 1.16 2.54 -0.13; In 47: -2.49 0.64 -1.14; In 10: 2.14 1.22 -1.53; O 149: 1.69 0.51 2.32; In 7: -2.13 -0.89 1.80; In 34: 2.85 -0.97 0.94; O 100: -1.42 2.19 -2.16; O 162: 1.90 -2.91 -0.57; O 150: -1.75 1.01 2.91; O 97: -1.45 3.10 0.96; O 131: -3.55 0.52 0.71; O 126: -1.67 -3.00 -1.33; In 38: 0.95 -1.24 3.46; In 35: -0.45 3.68 -1.05; O 173: 1.20 -2.14 -3.14", "atoms": [{"line": "O 1s of atom 154", "is": "a hydroxyl's O", "neighbours_(and_how_many_O_each_metal_has)": "In at 2.18 Å (6 O), In at 2.20 Å (6 O), In at 2.24 Å (6 O); H at 1.022 Å", "from_the_defect_Å": 1.02, "in_the_perfect_film": "In at 2.13 Å (6 O), In at 2.14 Å (6 O), In at 2.14 Å (6 O), In at 2.30 Å (6 O)", "moved_from_there_Å": 0.35, "initial-state_shift_in_r²SCAN_eV": 0.68, "of_which_the_change_from_the_perfect_film_eV": 0.79, "shift_with_the_hole_eV": {"r²SCAN": 1.17, "LAK": 1.28, "HSE06": 1.17}}, {"line": "In 3d of atom 42", "is": "the most changed metal within 4 Å", "neighbours": "O at 2.08, 2.09, 2.11, 2.19 and 2.26 Å; nearest metal In at 3.16 Å", "from_the_defect_Å": 2.41, "in_the_perfect_film": "O at 2.14, 2.15, 2.19, 2.24, 2.29 and 2.30 Å; nearest metal In at 3.25 Å", "moved_from_there_Å": 0.51, "initial-state_shift_in_r²SCAN_eV": 0.28, "of_which_the_change_from_the_perfect_film_eV": 0.34, "shift_with_the_hole_eV": {"r²SCAN": 0.31, "LAK": 0.28, "HSE06": 0.32}}], "other_atoms_within_4_Å": {"columns": "the atom (and its neighbours), its distance from the defect in Å, its initial-state shift in r²SCAN, and the change in that from the perfect film, in eV", "rows": ["O 85 (In3) 1.49 0.16 0.57", "In 2 (6 O) 2.41 0.33 -0.06", "O 139 (In4) 2.71 0.32 0.41", "O 138 (In3) 2.76 -0.43 0.11", "O 89 (In4) 2.79 0.49 0.03", "In 47 (6 O) 2.82 0.27 0.34", "In 10 (5 O) 2.90 0.37 0.26", "O 149 (In4) 2.91 0.34 0.20", "In 7 (6 O) 2.93 -0.01 0.20", "In 34 (6 O) 3.15 0.42 0.33", "O 100 (In4) 3.38 -0.09 0.17", "O 162 (In3Ga) 3.52 -0.02 0.21", "O 150 (In4) 3.55 0.71 0.21", "O 97 (In4) 3.55 0.21 -0.08", "O 131 (In4) 3.66 0.45 0.31", "O 126 (In2Ga) 3.68 0.24 0.24", "In 38 (6 O) 3.79 -0.07 0.15", "In 35 (6 O) 3.85 0.05 0.11", "O 173 (In2Ga) 3.99 -0.30 0.34"]}, "initial-state_shifts_in_r²SCAN_of_the_cell's_107_O_other_than_a_hydroxyl's": {"mean_change_from_the_perfect_film_of_the_12_within_4_Å_eV": 0.23, "greatest_eV": {"here": 1.03, "at_the_same_sites_in_the_perfect_film": 0.96}, "number_over_+0.8_eV": {"here": 1, "at_the_same_sites_in_the_perfect_film": 1}}, "rough_addition_to_the_shifts_beside_the_defect_if_it_were_alone,_with_no_background_or_free_carriers,_as_a_point_charge_in_the_film's_calculated_static_permittivity_eV": 0.17, "mean_seconds_for_one_hole_on_16_vCPUs,_with_the_last_two_starting_from_r²SCAN's_orbitals": {"the start in PBEsol": 299, "r²SCAN": 422, "LAK": 576, "HSE06": 2637}, "run_times": ["r²SCAN ground state, with core levels and field gradients, in VASP, 2 runs (180 to 181 atoms): 562 to 705 s each on 16 vCPUs (AMD EPYC).", "single points with a core hole in r²SCAN, then LAK, then HSE06, in VASP, 2 runs (181 atoms): 3,790 to 4,078 s each on 16 vCPUs (AMD EPYC, Intel Xeon).", "LAK ground state, with core levels and field gradients, in VASP (181 atoms): 1,587 s on 16 vCPUs (AMD EPYC).", "HSE06 ground state, with core levels and field gradients, in VASP (181 atoms): 4,895 s on 16 vCPUs (AMD EPYC)."]}